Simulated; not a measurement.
{"formula": "CdPtF6", "space_group": "R-3", "property": "band gap", "method": {"name": "HSE06, without phonons or spin–orbit coupling, but for the values that name the coupling", "program": "dft", "known_error": "We have no test on such crystals, and in our tests on nine compounds of Pd, Pt or Ir without moments, none an oxide, fluoride or chloride, HSE06 missed the measured gap by 0.3 eV on average, either way."}, "notes": ["If this gap lies between the filled and the empty d levels of Pt, excitations within that shell can absorb light far below it.", "The change that spin–orbit coupling makes to the gap is from HSE06 made self-consistent with it.", "Coordinates of k are in the reciprocal axes of the conventional cell."], "values": {"band_gap_eV": 4.46, "gap_type": "direct", "valence_top_at": "zone-boundary point k = (0, 0.5, 1)", "conduction_bottom_at": "zone-boundary point k = (0, 0.5, 1)", "least_direct_gap_eV": 4.46, "band_gap_with_spin_orbit_eV": 4.29, "gap_type_with_spin_orbit": "indirect", "least_direct_gap_with_spin_orbit_eV": 4.32}, "structure": {"cell": {"a": 5.105, "c": 14.668}, "sites": [["Cd", "3a", 0, 0, 0], ["Pt", "3b", 0, 0, 0.5], ["F", "18f", -0.0114, 0.3019, 0.578]], "relaxed_in": "r²SCAN", "starting_structure": "a measured one from the Crystallography Open Database"}, "ground_state": {"method": "r²SCAN", "program": "dft", "energy_above_hull_meV_per_atom": 0, "band_gap_eV": 2.83, "band_gap_with_spin_orbit_eV": 2.65, "magnetic_order": "none"}, "run_times": {"this_property": ["HSE06 single point with band energies, 2 runs (8 atoms): 6 s (50 k-points, bands at 1 k-point) and 13 s (98 k-points, bands at 2 k-points) on 16 vCPUs (AMD EPYC).", "HSE06+SOC single point with band energies (8 atoms, 50 k-points, bands at 1 k-point): 46 s on 16 vCPUs (AMD EPYC).", "Together these used 17 vCPU-minutes."]}}